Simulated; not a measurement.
{"formula": "Y2Cu2O5", "space_group": "C2/m", "property": "altermagnetism and spin splitting", "method": {"name": "r²SCAN+U (U = 3 eV on Cu)", "program": "dft", "known_error": "Its classing of a given order agreed with a second analysis for all 137 antiferromagnets in our tests, so it is as sure as the calculated order and structure."}, "notes": ["The remaining notes are on the crystal's structure and ground state.", "In our tests on ten oxides and oxychlorides of divalent Cu, the gap in r²SCAN with a U missed measured ones by 0.4 eV on average, and was from 1.0 too narrow to 0.4 too wide.", "r²SCAN+U can choose the wrong magnetic order, or give one to a crystal that really has none."], "values": {"is_altermagnet": false, "largest_spin_moment_within_a_sphere_μB": 0.57}, "structure": {"cell": {"a": 12.291, "b": 3.897, "c": 4.915, "beta": 111.65}, "sites": [["Y", "4i", 0.382, 0, 0.0991], ["Cu", "4i", 0.1053, 0, 0.3983], ["O", "2a", 0, 0, 0], ["O", "4i", 0.1903, 0, 0.8052], ["O", "4i", 0.4092, 0, 0.6243]], "relaxed_in": "r²SCAN+U (U = 3 eV on Cu)", "starting_structure": "a calculated one from the Alexandria database"}, "ground_state": {"method": "r²SCAN+U", "program": "dft", "energy_above_hull_meV_per_atom": 69, "magnetic_order": "antiferromagnetic"}, "notes_on_the_results": {"notes": ["In the calculated order, spins are opposed in all of the Cu–Cu pairs at 3.10 Å and in all at 3.81 Å. The real crystal's pattern can be another.", "It isn't an altermagnet, since a translation takes one spin's atoms to the other's, which makes the two spins' bands the same at every k-point. None of the orders that were searched is one.", "The remaining notes are on the crystal's structure and ground state.", "Another structure of this formula, a measured one (COD 1539599) in space group Pna2_1, lies 49 meV per atom below the crystal."]}}